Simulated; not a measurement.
{"formula": "BeAsBr", "space_group": "Cmcm", "property": "orbital make-up of the electronic states", "method": {"name": "r²SCAN+rVV10, with Löwdin's projections of the states", "program": "our DFT code", "known_error": "In our tests on 61 crystals, our DFT code and VASP agreed within 0.05 eV on a centre and 1 point on a share nine times in ten, but another choice of orbitals often changes a share by 10 to 60% of itself, and typically moves a centre by 0.1 eV, or by 0.3 for an early metal's d and 0.7 for a metal's p."}, "notes": ["Our DFT code projects the states on free atoms' orbitals, made orthogonal by Löwdin's method, and our own script averages over energy, so counts and shares are approximate.", "A shell's centre is the mean energy of the middle 80% of its filled states, over all its element's atoms, and its marks are the means around their 10% and 90% points. Its count includes its share of the bonds, so a formally empty shell has one too.", "Energies are from the valence-band top, and states are counted down to −17 eV. A shell may have gaps between its marks, so its centre is a mean and needn't be a level. Weight in a distant band can pull a mark far out, and the centre too.", "The shares of the highest filled and the lowest empty state are means over any states that are degenerate with them. Those within 0.3 eV can differ, since a flatter band nearby can outweigh that state.", "The rest of the states lies in shells that aren't named, such as most elements' outer s, or in no orbital, as between the atoms.", "These states are calculated without spin–orbit coupling, which would split Br 4p.", "The remaining notes are on the crystal's structure and ground state.", "The gap in r²SCAN+rVV10 is typically 20 to 30% too narrow, by our tests."], "structure": {"cell": {"a": 3.902, "b": 18.799, "c": 3.565}, "sites": [["Be", "4c", 0, 0.1026, 0.25], ["As", "4c", 0, 0.5432, 0.25], ["Br", "4c", 0, 0.8265, 0.25]], "relaxed_in": "r²SCAN+rVV10", "starting_structure": "a calculated one from the Open Quantum Materials Database"}, "values": {"filled_shells": {"As 4s": {"electrons_per_atom": 1.4, "centre_eV": -11.39, "lower_mark_eV": -13.9, "upper_mark_eV": -7.4}, "As 4p": {"electrons_per_atom": 3.4, "centre_eV": -3.6, "lower_mark_eV": null, "upper_mark_eV": -1.6}, "Br 4p": {"electrons_per_atom": 5.2, "centre_eV": -3.99, "lower_mark_eV": -5.9, "upper_mark_eV": -2.3}}, "shares_within_0.3_eV_of_the_valence_band_top_percent": {"As 4p": 54, "Br 4p": 21, "the rest": 25}, "shares_within_0.3_eV_of_the_conduction_band_bottom_percent": {"As 4p": 56, "As 4s": 16, "Br 4p": 3, "the rest": 25}, "shares_of_the_highest_filled_state_percent": {"As 4p": 53, "Br 4p": 23, "the rest": 23}, "shares_of_the_lowest_empty_state_percent": {"As 4p": 61, "As 4s": 17, "Br 4p": 2, "the rest": 21}}, "ground_state": {"method": "r²SCAN+rVV10", "program": "our DFT code", "energy_above_hull_meV_per_atom": 26, "magnetic_order": "none"}, "notes_on_the_results": {"notes": ["Part of As 4p lies far down, among the s bands, which pull its lower mark down to −7.7 eV, so that isn't given as a value.", "The remaining notes are on the crystal's structure and ground state.", "The crystal's relaxation began in space group P-1 with 6 atoms in the primitive cell, and ended within 0.03 Å of the higher symmetry of space group Cmcm."]}, "run_times": {"this_property": ["Our DFT code, r²SCAN+rVV10 single point with density of states (6 atoms, 147 k-points, 1,440-point k-mesh for the density of states): 11 s on 16 vCPUs (AMD EPYC)."]}}